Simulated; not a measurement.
{"property": "migration barrier of a dopant or an impurity", "host": "SnO2", "host_structure": "rutile", "guest": "K", "defect": "interstitial K", "charge": 1, "unpaired_electrons": 0, "choice_of_charge": "Only this charge was tried. It needn't be the stable one at a given Fermi level.", "definition": "The highest point of the lowest path that was found on which the guest can travel without end in at least one direction, counted from the defect's lowest form (a form is a relaxed local minimum), at a fixed charge and spin. As for diffusion in equilibrium, the path needn't pass through that form, though a guest that starts there has to get out of it first. The guest may take a host atom's site while that atom stays beside it (within 3.3 Å for the lowest form, unless the path has a lower one, and about 4.7 Å on the way, or 0.3 Å more in the larger cell). It leaves out the energy to form the defect, and any trapping at others.", "method": "Plane-wave PAW DFT in our DFT code, on the host's r²SCAN lattice, with the supercell fixed and all atoms free. Forms were relaxed from many starts and joined by climbing-image elastic bands, in r²SCAN at 420 eV, in 72 sites with one mean-value k-point. The search then went on from its low forms and hops in 270 sites with one mean-value k-point. In all it took 42 relaxations and 21 bands in r²SCAN. r²SCAN's barrier is from single points on the deciding structures, at 520 eV with 2×2×2 k-points. HSE06's adds to each of those the change from r²SCAN to HSE06 in the 72-site cell, where both relaxed the forms and the bands. HSE06 had no search of its own. The barrier has no spin polarisation. Single points at 420 eV, with the searches' k-points, then tested the lowest form and the highest saddle against r²SCAN's triplet and, if that lay under 2.5 eV above, against a start with opposite spins. Warnings about magnetism can come from those. A charged cell has a uniform background, and no correction, which would nearly cancel in a barrier. There is no zero-point, thermal, spin–orbit or added dispersion term.", "known_errors": "Against measured barriers of interstitials, r²SCAN missed 13 in covalent semiconductors, mostly silicon, by 0.11 eV on average (at worst 0.75 too low); 5 of H, Li and He in TiO₂, SnO₂ and In₂O₃ by 0.42 eV on average (at worst 1.15 too low); and 10 loosely measured ones, most in nitrides, by 0.43 eV on average (at worst 1.15 too low). HSE06 did about as well. None was of a halogen or in HfO₂, ZrO₂ or Al₂O₃, and a measured barrier can include trapping or be along a harder direction. The search can miss a lower form or path. A second one, with other random starts and twice the effort, moved 3 of 97 barriers by over 0.1 eV. VASP, on the same structures, came within 0.02 eV of 18 r²SCAN barriers of closed-shell defects in hosts with a gap, on average, and 0.11 at worst.", "migration_barrier_eV": {"r2SCAN": 0.03, "HSE06": 0.0}, "r2SCAN_barrier_is_for_travel": "along [0 0 1]", "directions": {"about": "These are r²SCAN's as relaxed, and those by extent count from form A. Directions and planes are in the conventional cell, and stand for their equivalents, which together may span more dimensions than one path does. All but the lowest had a lighter search, and so are upper bounds.", "r2SCAN_barriers_by_extent_of_travel_eV": {"along [0 0 1]": 0.03, "in all three dimensions": 1.99}}, "path": {"about": "Structures and energies here are r²SCAN's as relaxed, before the final single points, and energies count from form A. A letter stands for all of a form's copies by symmetry, and a hop may be taken either way. Up to five of the lowest forms are listed, with those on the path. Other atoms than those named may lie well off their sites.", "forms": {"A": {"r2SCAN_energy_eV": 0.0, "is": "K between the sites. Nearest to the guest are 4 O at 2.25 Å, 4 Sn at 2.75 to 2.76 Å and 2 O at 2.81 Å."}, "B": {"r2SCAN_energy_eV": 0.87, "is": "K between the sites, with a displaced Sn atom 3.0 Å from it. Nearest to the guest are 3 O at 2.24 to 2.29 Å and 1 O at 2.60 Å."}}, "hops": [{"hop": 1, "between": ["A", "A"], "largest_moves": "K by 1.6 Å", "r2SCAN_energies_along_it_eV": [0.0, 0.01, 0.03, 0.01, 0.0], "is_the_highest": true}], "a_sequence_of_hops_that_repeats": [1], "at_the_highest_saddle": "Nearest to the guest are 6 O at 2.23 to 2.38 Å and 2 Sn at 2.69 Å."}, "r2SCAN_as_relaxed_by_sites_in_the_supercell_eV": {"72": 0.02, "270": 0.03, "72, for the larger cell's form and saddle": 0.02}, "structures": {"about": "The cells are the host's r²SCAN ones. The atoms are those within 4.5 Å of the guest, in Å from it, as r²SCAN relaxed them. The saddle needn't lie beside the lowest form.", "space_group": "P4_2/mnm (136)", "conventional_cell_ang": [[4.76, 0.0, 0.0], [0.0, 4.76, 0.0], [0.0, 0.0, 3.2]], "supercell_ang": [[14.28, 0.0, 0.0], [0.0, 14.28, 0.0], [0.0, 0.0, 16.002]], "lowest_form": ["K 0.00 0.00 0.00", "O -1.18 -1.75 -0.78", "O 1.18 1.75 -0.78", "O -1.75 1.17 0.82", "O 1.75 -1.17 0.82", "Sn 2.64 0.03 -0.80", "Sn -2.64 -0.03 -0.80", "Sn -0.03 2.63 0.84", "Sn 0.03 -2.63 0.84", "O 1.42 -0.85 -2.27", "O -1.42 0.85 -2.27", "O 0.86 1.42 2.30", "O -0.86 -1.42 2.30", "Sn 0.04 2.41 -2.38", "Sn -0.04 -2.41 -2.38", "Sn 2.41 -0.04 2.42", "Sn -2.41 0.04 2.42", "O -0.93 3.36 -0.82", "O 0.93 -3.36 -0.82", "O 3.36 0.93 0.85", "O -3.36 -0.93 0.85", "O 3.38 0.92 -2.44", "O -3.38 -0.92 -2.44", "O -0.92 3.37 2.48", "O 0.92 -3.37 2.48", "O 3.96 -1.46 -0.80", "O -3.96 1.46 -0.80", "O 1.46 3.96 0.84", "O -1.46 -3.96 0.84", "O 0.92 1.45 -3.97", "O -0.92 -1.45 -3.97", "O 1.45 -0.92 4.01", "O -1.45 0.92 4.01"], "highest_saddle": ["K 0.00 0.00 0.00", "O -1.26 1.84 0.00", "O 1.26 -1.84 0.00", "O 1.54 0.96 1.55", "O -1.54 -0.96 1.55", "O 1.54 0.96 -1.55", "O -1.54 -0.96 -1.55", "Sn -2.69 0.06 0.00", "Sn 2.69 -0.06 0.00", "Sn -0.02 2.51 1.62", "Sn 0.02 -2.51 1.62", "Sn -0.02 2.51 -1.62", "Sn 0.02 -2.51 -1.62", "O 0.93 3.32 0.00", "O -0.93 -3.32 0.00", "O -0.91 1.45 3.15", "O 0.91 -1.45 3.15", "O -0.91 1.45 -3.16", "O 0.91 -1.45 -3.16", "O -3.39 0.92 1.66", "O 3.39 -0.92 1.66", "O -3.39 0.92 -1.66", "O 3.39 -0.92 -1.66", "Sn 2.37 0.03 3.20", "Sn -2.37 -0.03 3.20", "Sn 2.37 0.03 -3.20", "Sn -2.37 -0.03 -3.20", "O -3.95 -1.48 0.00", "O 3.95 1.48 0.00"]}, "warnings_in_any_run_including_those_set_aside": {"cutoff_below_recommended": "The cutoff of 420 eV is below the recommended 500 eV.", "neb_end_point": "The last end point is at least 0.002 eV higher than another geometry on the same side of the energy maximum, so the barrier from this end point is underestimated.", "lost_moment": "An atom or the cell lost its initial magnetic moment.", "barrier_in_doubt": "The path is highest at an end point, so it has no barrier, to the accuracy of force_tolerance."}, "run_times": ["a first look at one charge, with several r²SCAN relaxations side by side, in our DFT code (73 atoms): 143 s on 16 vCPUs (AMD EPYC).", "a stretch of the search, which is many r²SCAN relaxations and elastic bands, in our DFT code, 2 runs (73 to 271 atoms): 1,128 to 4,004 s each on 16 vCPUs (AMD EPYC).", "r²SCAN single point, in our DFT code, 2 runs (73 atoms): 11 to 17 s each on 16 vCPUs (AMD EPYC).", "r²SCAN single point, at the higher cutoff and on the finer mesh, in our DFT code, 2 runs (271 atoms): 348 to 380 s each on 16 vCPUs (AMD EPYC).", "relaxations in r²SCAN and then in HSE06, in our DFT code (73 atoms): 63 s on 16 vCPUs (AMD EPYC).", "elastic bands in r²SCAN and then in HSE06, with their ends' relaxations, in our DFT code (73 atoms): 315 s on 16 vCPUs (AMD EPYC).", "HSE06 single point, in our DFT code (73 atoms): 47 s on 16 vCPUs (AMD EPYC).", "r²SCAN single points that test a closed shell against spin-polarised states, in our DFT code, 3 runs (73 to 271 atoms): 37 to 694 s each on 16 vCPUs (AMD EPYC)."]}